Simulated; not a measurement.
{"formula": "Co(O2)F2", "space_group": "P2/c", "property": "relaxed structure and formation energy", "method": {"name": "r²SCAN+U+rVV10 (U = 2.3 eV on Co)", "program": "dft", "known_error": "On oxides and halides with a U in our tests, it missed measured formation enthalpies by 0.03 eV per atom and volumes by 2% on average; but in 131 F-rich crystals, r²SCAN+rVV10, mostly without a U, made every volume smaller than the measured one, by 6% on average. Its competing phases and elements may have used any of our builds. Put on one zero, their energies agreed within 0.13 meV per atom in nine of ten, but about one magnetic run in fifty ended in another state."}, "notes": ["The hull is built from a list of measured and predicted phases of these elements, in the same method. Most of those were relaxed by a learned potential and then loosely by DFT, which in a few left the potential's cell as it was.", "The energies of the metals with a U, and of O₂, F₂ and Cl₂, each have a shift that is fitted to measured formation enthalpies.", "In our tests on fluorides of Cr and Co, the method favoured the metal's higher valence by about 0.2 eV per metal atom, which bears on the energy above the hull.", "The formation energy is relative to Co's fitted energy, O₂'s fitted energy and F₂'s fitted energy.", "Our list of phases has no other structure of this formula, so none was compared.", "In our tests on oxides, the gap in r²SCAN with a U missed measured ones by 0.5 eV on average, and was about as often too wide as too narrow.", "r²SCAN+U+rVV10 can choose the wrong magnetic order, or give one to a crystal that really has none."], "caution": "Some of these results are doubtful; see the notes after them.", "values": {"formation_energy_eV_per_atom": -1.397, "energy_above_hull_meV_per_atom": 8, "band_gap_eV": 2.95, "gap_is_direct": false, "least_direct_gap_eV": 2.96, "density_g_per_cm3": 3.15, "volume_Å3_per_atom": 13.58, "magnetic_order": "ferrimagnetic", "kind_of_order_is_decided_in_this_method": false, "net_moment_μB_per_formula_unit": 3.0, "dimensions_of_bonding": 2, "is_polar": false, "nearest_neighbours_Å": {"O–O": 1.21, "Co–F": 2.04}, "neighbours": {"Co": "6 F (2 at 2.04 and 4 at 2.05 Å) [CoF₆ octahedron, angles 80 to 100°]", "O": "1 O at 1.21 Å", "F": "3 Co (1 at 2.04 and 2 at 2.05 Å)"}, "shortest_distances_of_other_pairs_Å": {"Co–Co": 3.13}, "lowest_mixture_of_other_formulas": [{"formula": "CoF2", "space_group": "P4_2/mnm", "share_of_atoms": 0.6, "formation_energy_eV_per_atom": -2.341, "structure_is_from": "the Materials Project"}, {"formula": "O2", "share_of_atoms": 0.4}], "energy_above_that_mixture_meV_per_atom": 8}, "structure": {"cell": {"a": 7.969, "b": 3.131, "c": 5.445, "beta": 90.74}, "sites": [["Co", "2e", 0, 0.2495, 0.25], ["O", "4g", 0.4243, 0.1904, 0.2483], ["F", "4g", 0.1196, 0.2508, 0.9191]], "relaxed_in": "r²SCAN+U+rVV10 (U = 2.3 eV on Co)", "before_relaxation": {"source": "a calculated one from the Alexandria database", "space_group": "P-1", "cell": {"a": 3.188, "b": 3.193, "c": 8.485, "alpha": 84.54, "beta": 84.3, "gamma": 60.71}, "sites": [["Co", "1a", 0, 0, 0], ["O", "2i", 0.0838, 0.9462, 0.4318], ["F", "2i", 0.3538, 0.3525, 0.8874]]}}, "notes_on_the_results": {"notes": ["A learned potential took the first steps in at least one of the crystal's relaxations, and DFT finished the one that gave this structure. No distortion of lower symmetry was looked for, except any that an order of spins or orbitals brings, so the crystal may be unstable against one.", "The crystal's relaxation began in space group P-1 with 5 atoms in the primitive cell, and didn't keep that symmetry.", "Through its 6 F, Co shares edges with 6 Co. That count leaves out O.", "The strongest bonds, judged by their lengths, form layers and separate O₂ groups, and the shortest contact between those is O–F at 2.95 Å.", "The crystal holds O₂ or O₃ units that are hardly reduced. They gain from oxygen's fitted energy without having reacted, so it looks more stable than it is.", "The magnetic order is undecided, since the orders that were compared may have ended in different structures or states.", "Occupations of the d shells' natural orbitals, out of 1 for each spin, with U = 2.3 eV on Co: Co, majority 1.00 × 5 and minority 1.00 × 2, 0.09 × 2, 0.03.", "The electrons with a U may settle in several states, and this is the lowest that a search found in this cell.", "The band gap runs from the top of the valence bands in the majority spin to the bottom of the conduction bands in the other. Its gap is called direct or indirect in the zone of the magnetic cell, which is twice as large as the crystal's primitive cell and folds its bands."]}, "run_times": {"relaxation_and_ground_state": ["The learned potential PET-OMat, first guess at the structure, which DFT may not use (5 atoms): 7 s on 4 vCPUs (AMD EPYC).", "r²SCAN+U+rVV10 single point, 31 runs: from 6 s (5 atoms, 160 k-points, spin-polarised, light settings) to 3.5 min (10 atoms, 48 k-points, spin-polarised, light settings) on 4 vCPUs, summing to 11 min.", "r²SCAN+U+rVV10 single point, 140 runs (spin-polarised): from 5 s (10 atoms, 84 k-points, light settings) to 86 s (20 atoms, 144 k-points) on 16 vCPUs, summing to 36 min.", "r²SCAN+U+rVV10 search for the lowest filling of the orbitals, 4 runs (spin-polarised, light settings): from 18 s (20 atoms, 12 k-points) to 71 s (5 atoms, 50 k-points) on 4 vCPUs (AMD EPYC), summing to 2.3 min.", "r²SCAN+U+rVV10 search for the lowest filling of the orbitals (20 atoms, 12 k-points, spin-polarised, light settings): 11 s on 16 vCPUs (Intel Xeon).", "r²SCAN+U+rVV10 relaxation, 22 runs (spin-polarised): from 5 s (5 atoms, 96 k-points, 2 steps) to 62 s (20 atoms, 144 k-points, 2 steps) on 16 vCPUs, summing to 8.2 min.", "r²SCAN+U+rVV10 relaxation, unconverged (5 atoms, 147 k-points, spin-polarised, 30 steps): 72 s on 16 vCPUs (AMD EPYC).", "r²SCAN+U+rVV10 single point, 2 runs (20 atoms, 40 k-points, spin-polarised, light settings): 21 to 24 s each on 16 vCPUs (AMD EPYC).", "r²SCAN+U+rVV10 single point with band energies, 3 runs (20 atoms, 144 k-points, spin-polarised): from 25 s (bands at 15 k-points) to 95 s (bands at 130 k-points) on 16 vCPUs (Intel Xeon), summing to 2.9 min.", "Together these used 14 vCPU-hours."]}}